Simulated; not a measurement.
{"formula": "MgIrZn4", "space_group": "P6/mmm", "property": "electric field gradients and quadrupole couplings", "method": {"name": "r²SCAN", "program": "dft", "known_error": "In our tests on 74 crystals, 83 quadrupole couplings of various elements lay typically 10% from the measured ones, and within 25% four times in five, though small ones can be far off."}, "notes": ["Spin–orbit coupling is left out, which can move the gradients at and beside Ir. In our tests it moved some heavy elements' by next to nothing, and Bi's in Bi₂Se₃ by over half."], "caution": "Some of these results are doubtful; see the notes after them.", "values": {"sites": null}, "structure": {"cell": {"a": 4.261, "c": 5.509}, "sites": [["Mg", "1a", 0, 0, 0], ["Ir", "1b", 0, 0, 0.5], ["Zn", "4h", "1/3", "2/3", 0.2706]], "relaxed_in": "r²SCAN", "starting_structure": "a calculated one from the Alexandria database"}, "ground_state": {"method": "r²SCAN", "program": "dft", "energy_above_hull_meV_per_atom": 66, "magnetic_order": "none"}, "notes_on_the_results": {"notes": ["The gradients are for atoms at rest. Vzz is the tensor's principal value of largest size, in 10²¹ V/m², and η its asymmetry. C_Q is the size of eQVzz/h, for ¹⁹¹Ir, which has spin 3/2 and Q = +816 mb (Stone, IAEA, INDC(NDS)-0833, 2021). None is given as a value, since a gradient at Ir didn't settle.", "The gradient at Ir didn't settle, since its Vzz of about +1.18 changes by 0.49 on a coarser mesh of k-points.", "Vzz at other sites: Mg −2.27, Zn +3.89.", "At another element's site that isn't called unsure, a coarser mesh of k-points may change the gradient by up to a quarter, or by 0.04 × 10²¹ V/m² where it is small."]}, "run_times": {"this_property": ["r²SCAN single point with electric field gradients, 2 runs (6 atoms, 800 eV cutoff): 40 s (2,700 k-points) and 66 s (5,415 k-points) on 4 vCPUs (AMD EPYC)."]}}